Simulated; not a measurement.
{"formula": "Bi25TiO39", "space_group": "P1", "property": "electric field gradients and quadrupole couplings", "method": {"name": "r²SCAN+U (U = 1.4 eV on Ti)", "program": "dft", "known_error": "In our tests on 74 crystals, none a known magnet or with a U, 83 quadrupole couplings lay typically 10% from the measured ones, but small ones can be far off, and in four salts with nearly degenerate d orbitals Fe's Mössbauer splittings were mostly 1.6 to 3 times too large."}, "notes": ["The gradients are for atoms at rest. Vzz is the tensor's principal value of largest size. A coupling is the size of eQVzz/h, for the isotope's tabulated quadrupole moment Q (Stone, IAEA, INDC(NDS)-0833, 2021, and for Bi arXiv:2503.19488). A site's number counts its element's sites in the structure's order. The gradients are calculated with harder PAW data than usual, which can change the gradients at elements other than Bi by about a tenth.", "Spin–orbit coupling is left out, which can move the gradients at and beside Bi. In our tests it moved some heavy elements' by next to nothing, and Bi's in Bi₂Se₃ by over half."], "caution": "Some of these results are doubtful; see the notes after them.", "structure": {"cell": {"a": 8.909, "b": 8.923, "c": 14.449, "alpha": 90.44, "beta": 90.34, "gamma": 109.71}, "sites": [["Bi", "1a", 0, 0, 0], ["Bi", "1a", -0.0019, 0.3501, 0.5143], ["Bi", "1a", 0.0425, 0.6961, 0.6658], ["Bi", "1a", 0.0959, 0.6374, 0.9165], ["Bi", "1a", 0.1574, 0.8446, 0.1875], ["Bi", "1a", 0.2143, 0.2024, 0.3424], ["Bi", "1a", 0.2558, 0.7659, 0.4358], ["Bi", "1a", 0.2984, 0.4466, 0.7537], ["Bi", "1a", 0.3246, 0.3794, 0.0095], ["Bi", "1a", 0.3521, 0.0641, 0.8396], ["Bi", "1a", 0.4224, 0.6042, 0.2429], ["Bi", "1a", 0.4951, 0.8429, 0.0167], ["Bi", "1a", 0.4964, 0.8645, 0.6579], ["Bi", "1a", 0.506, 0.5159, 0.4958], ["Bi", "1a", 0.5328, 0.1885, 0.1709], ["Bi", "1a", 0.5946, 0.1382, 0.4192], ["Bi", "1a", 0.6678, 0.3504, 0.6885], ["Bi", "1a", 0.7087, 0.7121, 0.8291], ["Bi", "1a", 0.7485, 0.5932, 0.0746], ["Bi", "1a", 0.7642, 0.2524, 0.9343], ["Bi", "1a", 0.7907, 0.9398, 0.2563], ["Bi", "1a", 0.8476, 0.562, 0.3361], ["Bi", "1a", 0.848, 0.8944, 0.5082], ["Bi", "1a", 0.9375, 0.1122, 0.737], ["Bi", "1a", 0.9918, 0.3487, 0.1675], ["Ti", "1a", 0.267, 0.1175, 0.5892], ["O", "1a", 0.0208, 0.6237, 0.4605], ["O", "1a", 0.0792, 0.3201, 0.0349], ["O", "1a", 0.1558, 0.0221, 0.692], ["O", "1a", 0.1647, 0.0185, 0.4849], ["O", "1a", 0.1898, 0.6908, 0.7786], ["O", "1a", 0.1964, 0.1618, 0.9036], ["O", "1a", 0.2063, 0.6772, 0.2707], ["O", "1a", 0.2634, 0.847, 0.9697], ["O", "1a", 0.2694, 0.7342, 0.5912], ["O", "1a", 0.2791, 0.368, 0.2215], ["O", "1a", 0.2809, 0.3268, 0.5914], ["O", "1a", 0.3163, 0.0491, 0.2799], ["O", "1a", 0.3296, 0.5366, 0.9018], ["O", "1a", 0.328, 0.5555, 0.4155], ["O", "1a", 0.3888, 0.6147, 0.0907], ["O", "1a", 0.4602, 0.31, 0.4001], ["O", "1a", 0.4619, 0.3114, 0.785], ["O", "1a", 0.4688, 0.1043, 0.5958], ["O", "1a", 0.471, 0.9353, 0.1467], ["O", "1a", 0.5088, 0.6217, 0.7121], ["O", "1a", 0.5219, 0.127, 0.9569], ["O", "1a", 0.589, 0.8267, 0.5317], ["O", "1a", 0.6606, 0.5223, 0.2057], ["O", "1a", 0.688, 0.1849, 0.279], ["O", "1a", 0.6977, 0.6631, 0.4021], ["O", "1a", 0.7146, 0.1798, 0.7709], ["O", "1a", 0.7639, 0.2405, 0.0914], ["O", "1a", 0.7633, 0.3468, 0.4714], ["O", "1a", 0.7808, 0.8345, 0.0921], ["O", "1a", 0.7931, 0.8719, 0.72], ["O", "1a", 0.812, 0.5491, 0.7793], ["O", "1a", 0.8244, 0.0454, 0.9175], ["O", "1a", 0.8324, 0.0431, 0.4009], ["O", "1a", 0.884, 0.1191, 0.591], ["O", "1a", 0.9526, 0.8003, 0.9041], ["O", "1a", 0.9601, 0.8102, 0.2868], ["O", "1a", 0.9727, 0.4384, 0.646], ["O", "1a", 0.9832, 0.6141, 0.1026], ["O", "1a", 0.997, 0.1116, 0.2093]], "relaxed_in": "r²SCAN+U (U = 1.4 eV on Ti)", "starting_structure": "a guess, made by putting other elements into another crystal's structure, and relaxing or resizing it with learned potentials"}, "values": {"sites": {"Bi1": {"Vzz_1e21_V_per_m2": -54.8, "asymmetry": 0.16, "Vzz_axis": "at 23° to its shortest bond (to O)", "isotope": "209Bi", "quadrupole_coupling_size_MHz": 560, "highest_NQR_line_MHz": 93.1}, "Bi2": {"Vzz_1e21_V_per_m2": -58.2, "asymmetry": 0.42, "Vzz_axis": "at 27° to its shortest bond (to O)", "isotope": "209Bi", "quadrupole_coupling_size_MHz": 594, "highest_NQR_line_MHz": 97.5}, "Bi3": {"Vzz_1e21_V_per_m2": -57.5, "asymmetry": 0.3, "Vzz_axis": "at 26° to its shortest bond (to O)", "isotope": "209Bi", "quadrupole_coupling_size_MHz": 586, "highest_NQR_line_MHz": 97.0}, "Bi4": {"Vzz_1e21_V_per_m2": -58.9, "asymmetry": 0.38, "Vzz_axis": "at 28° to its shortest bond (to O)", "isotope": "209Bi", "quadrupole_coupling_size_MHz": 601, "highest_NQR_line_MHz": 98.9}, "Bi5": {"Vzz_1e21_V_per_m2": -65.9, "asymmetry": 0.08, "Vzz_axis": "at 16° to its shortest bond (to O)", "isotope": "209Bi", "quadrupole_coupling_size_MHz": 673, "highest_NQR_line_MHz": 112}, "Bi6": {"Vzz_1e21_V_per_m2": -64.7, "asymmetry": 0.11, "Vzz_axis": "at 19° to its shortest bond (to O)", "isotope": "209Bi", "quadrupole_coupling_size_MHz": 660, "highest_NQR_line_MHz": 110}, "Bi7": {"Vzz_1e21_V_per_m2": -63.7, "asymmetry": 0.28, "Vzz_axis": "at 21° to its shortest bond (to O)", "isotope": "209Bi", "quadrupole_coupling_size_MHz": 650, "highest_NQR_line_MHz": 108}, "Bi8": {"Vzz_1e21_V_per_m2": -63.2, "asymmetry": 0.1, "Vzz_axis": "at 18° to its shortest bond (to O)", "isotope": "209Bi", "quadrupole_coupling_size_MHz": 645, "highest_NQR_line_MHz": 107}, "Bi9": {"Vzz_1e21_V_per_m2": -56.9, "asymmetry": 0.73, "Vzz_axis": "at 42° to its shortest bond (to O)", "isotope": "209Bi", "quadrupole_coupling_size_MHz": 581, "highest_NQR_line_MHz": 92.5}, "Bi10": {"Vzz_1e21_V_per_m2": -62.0, "asymmetry": 0.27, "Vzz_axis": "at 22° to its shortest bond (to O)", "isotope": "209Bi", "quadrupole_coupling_size_MHz": 633, "highest_NQR_line_MHz": 105}, "Bi11": {"Vzz_1e21_V_per_m2": -63.6, "asymmetry": 0.06, "Vzz_axis": "at 17° to its shortest bond (to O)", "isotope": "209Bi", "quadrupole_coupling_size_MHz": 649, "highest_NQR_line_MHz": 108}, "Bi12": {"Vzz_1e21_V_per_m2": -59.5, "asymmetry": 0.26, "Vzz_axis": "at 25° to its shortest bond (to O)", "isotope": "209Bi", "quadrupole_coupling_size_MHz": 607, "highest_NQR_line_MHz": 101}, "Bi13": {"Vzz_1e21_V_per_m2": -66.2, "asymmetry": 0.18, "Vzz_axis": "at 19° to its shortest bond (to O)", "isotope": "209Bi", "quadrupole_coupling_size_MHz": 675, "highest_NQR_line_MHz": 112}, "Bi14": {"Vzz_1e21_V_per_m2": -61.4, "asymmetry": 0.09, "Vzz_axis": "at 20° to its shortest bond (to O)", "isotope": "209Bi", "quadrupole_coupling_size_MHz": 626, "highest_NQR_line_MHz": 104}, "Bi15": {"Vzz_1e21_V_per_m2": -60.3, "asymmetry": 0.38, "Vzz_axis": "at 26° to its shortest bond (to O)", "isotope": "209Bi", "quadrupole_coupling_size_MHz": 616, "highest_NQR_line_MHz": 101}, "Bi16": {"Vzz_1e21_V_per_m2": -57.9, "asymmetry": 0.36, "Vzz_axis": "at 25° to its shortest bond (to O)", "isotope": "209Bi", "quadrupole_coupling_size_MHz": 591, "highest_NQR_line_MHz": 97.4}, "Bi17": {"Vzz_1e21_V_per_m2": -62.5, "asymmetry": 0.24, "Vzz_axis": "at 21° to its shortest bond (to O)", "isotope": "209Bi", "quadrupole_coupling_size_MHz": 638, "highest_NQR_line_MHz": 106}, "Bi18": {"Vzz_1e21_V_per_m2": -58.1, "asymmetry": 0.68, "Vzz_axis": "at 43° to its shortest bond (to O)", "isotope": "209Bi", "quadrupole_coupling_size_MHz": 593, "highest_NQR_line_MHz": 95.0}, "Bi19": {"Vzz_1e21_V_per_m2": -51.4, "asymmetry": 0.11, "Vzz_axis": "at 57° to its shortest bond (to O)", "isotope": "209Bi", "quadrupole_coupling_size_MHz": 524, "highest_NQR_line_MHz": 87.3}, "Bi20": {"Vzz_1e21_V_per_m2": -56.0, "asymmetry": 0.68, "Vzz_axis": "at 42° to its shortest bond (to O)", "isotope": "209Bi", "quadrupole_coupling_size_MHz": 572, "highest_NQR_line_MHz": 91.6}, "Bi21": {"Vzz_1e21_V_per_m2": -65.6, "asymmetry": 0.18, "Vzz_axis": "at 18° to its shortest bond (to O)", "isotope": "209Bi", "quadrupole_coupling_size_MHz": 670, "highest_NQR_line_MHz": 111}, "Bi22": {"Vzz_1e21_V_per_m2": -65.9, "asymmetry": 0.1, "Vzz_axis": "at 16° to its shortest bond (to O)", "isotope": "209Bi", "quadrupole_coupling_size_MHz": 672, "highest_NQR_line_MHz": 112}, "Bi23": {"Vzz_1e21_V_per_m2": -64.7, "asymmetry": 0.21, "Vzz_axis": "at 21° to its shortest bond (to O)", "isotope": "209Bi", "quadrupole_coupling_size_MHz": 660, "highest_NQR_line_MHz": 110}, "Bi24": {"Vzz_1e21_V_per_m2": -56.4, "asymmetry": 0.17, "Vzz_axis": "at 26° to its shortest bond (to O)", "isotope": "209Bi", "quadrupole_coupling_size_MHz": 576, "highest_NQR_line_MHz": 95.7}, "Bi25": {"Vzz_1e21_V_per_m2": -50.2, "asymmetry": 0.17, "Vzz_axis": "at 26° to its shortest bond (to O)", "isotope": "209Bi", "quadrupole_coupling_size_MHz": 512, "highest_NQR_line_MHz": 85.2}, "Ti": {"Vzz_1e21_V_per_m2": -1.23, "asymmetry": 0.63, "isotope": "49Ti", "quadrupole_coupling_size_MHz": 7.37, "highest_NQR_line_MHz": 1.51}, "O1": {"Vzz_1e21_V_per_m2": 5.6, "asymmetry": 0.81, "isotope": "17O", "quadrupole_coupling_size_MHz": 3.47, "highest_NQR_line_MHz": 0.946}, "O2": {"Vzz_1e21_V_per_m2": 7.1, "asymmetry": 0.84, "isotope": "17O", "quadrupole_coupling_size_MHz": 4.39, "highest_NQR_line_MHz": 1.19}, "O3": {"Vzz_1e21_V_per_m2": 1.56, "asymmetry": 0.37, "isotope": "17O", "quadrupole_coupling_size_MHz": 0.967, "highest_NQR_line_MHz": 0.283}, "O4": {"Vzz_1e21_V_per_m2": -0.89, "asymmetry": 0.74, "isotope": "17O", "quadrupole_coupling_size_MHz": 0.554, "highest_NQR_line_MHz": 0.153}, "O5": {"Vzz_1e21_V_per_m2": 6.33, "asymmetry": 0.79, "isotope": "17O", "quadrupole_coupling_size_MHz": 3.92, "highest_NQR_line_MHz": 1.07}, "O6": {"Vzz_1e21_V_per_m2": 5.81, "asymmetry": 0.79, "isotope": "17O", "quadrupole_coupling_size_MHz": 3.6, "highest_NQR_line_MHz": 0.984}, "O7": {"Vzz_1e21_V_per_m2": 5.84, "asymmetry": 0.88, "isotope": "17O", "quadrupole_coupling_size_MHz": 3.62, "highest_NQR_line_MHz": 0.975}, "O8": {"Vzz_1e21_V_per_m2": 5.93, "asymmetry": 0.91, "isotope": "17O", "quadrupole_coupling_size_MHz": 3.67, "highest_NQR_line_MHz": 0.985}, "O9": {"Vzz_1e21_V_per_m2": -6.44, "asymmetry": 0.37, "isotope": "17O", "quadrupole_coupling_size_MHz": 3.99, "highest_NQR_line_MHz": 1.17}, "O10": {"Vzz_1e21_V_per_m2": 5.96, "asymmetry": 0.8, "isotope": "17O", "quadrupole_coupling_size_MHz": 3.69, "highest_NQR_line_MHz": 1.01}, "O11": {"Vzz_1e21_V_per_m2": -1.06, "asymmetry": 0.58, "isotope": "17O", "quadrupole_coupling_size_MHz": 0.655, "highest_NQR_line_MHz": 0.186}, "O12": {"Vzz_1e21_V_per_m2": 5.69, "asymmetry": 0.85, "isotope": "17O", "quadrupole_coupling_size_MHz": 3.52, "highest_NQR_line_MHz": 0.955}, "O13": {"Vzz_1e21_V_per_m2": 5.75, "asymmetry": 0.69, "isotope": "17O", "quadrupole_coupling_size_MHz": 3.56, "highest_NQR_line_MHz": 0.991}, "O14": {"Vzz_1e21_V_per_m2": 6.4, "asymmetry": 0.74, "isotope": "17O", "quadrupole_coupling_size_MHz": 3.96, "highest_NQR_line_MHz": 1.09}, "O15": {"Vzz_1e21_V_per_m2": -5.9, "asymmetry": 0.28, "isotope": "17O", "quadrupole_coupling_size_MHz": 3.65, "highest_NQR_line_MHz": 1.08}, "O16": {"Vzz_1e21_V_per_m2": -6.56, "asymmetry": 0.15, "isotope": "17O", "quadrupole_coupling_size_MHz": 4.06, "highest_NQR_line_MHz": 1.21}, "O17": {"Vzz_1e21_V_per_m2": -6.51, "asymmetry": 0.07, "isotope": "17O", "quadrupole_coupling_size_MHz": 4.03, "highest_NQR_line_MHz": 1.21}, "O18": {"Vzz_1e21_V_per_m2": 1.57, "asymmetry": 0.37, "isotope": "17O", "quadrupole_coupling_size_MHz": 0.975, "highest_NQR_line_MHz": 0.285}, "O19": {"Vzz_1e21_V_per_m2": 6.5, "asymmetry": 0.78, "isotope": "17O", "quadrupole_coupling_size_MHz": 4.02, "highest_NQR_line_MHz": 1.1}, "O20": {"Vzz_1e21_V_per_m2": 5.86, "asymmetry": 0.83, "isotope": "17O", "quadrupole_coupling_size_MHz": 3.63, "highest_NQR_line_MHz": 0.987}, "O21": {"Vzz_1e21_V_per_m2": 5.98, "asymmetry": 0.69, "isotope": "17O", "quadrupole_coupling_size_MHz": 3.7, "highest_NQR_line_MHz": 1.03}, "O22": {"Vzz_1e21_V_per_m2": 6.54, "asymmetry": 0.73, "isotope": "17O", "quadrupole_coupling_size_MHz": 4.05, "highest_NQR_line_MHz": 1.12}, "O23": {"Vzz_1e21_V_per_m2": 7.03, "asymmetry": 0.34, "isotope": "17O", "quadrupole_coupling_size_MHz": 4.35, "highest_NQR_line_MHz": 1.28}, "O24": {"Vzz_1e21_V_per_m2": 5.98, "asymmetry": 0.85, "isotope": "17O", "quadrupole_coupling_size_MHz": 3.7, "highest_NQR_line_MHz": 1.0}, "O25": {"Vzz_1e21_V_per_m2": 5.97, "asymmetry": 0.88, "isotope": "17O", "quadrupole_coupling_size_MHz": 3.7, "highest_NQR_line_MHz": 0.997}, "O26": {"Vzz_1e21_V_per_m2": 5.88, "asymmetry": 0.78, "isotope": "17O", "quadrupole_coupling_size_MHz": 3.64, "highest_NQR_line_MHz": 0.999}, "O27": {"Vzz_1e21_V_per_m2": -5.82, "asymmetry": 0.19, "isotope": "17O", "quadrupole_coupling_size_MHz": 3.6, "highest_NQR_line_MHz": 1.07}, "O28": {"Vzz_1e21_V_per_m2": 6.27, "asymmetry": 0.77, "isotope": "17O", "quadrupole_coupling_size_MHz": 3.88, "highest_NQR_line_MHz": 1.07}, "O29": {"Vzz_1e21_V_per_m2": 6.44, "asymmetry": 0.42, "isotope": "17O", "quadrupole_coupling_size_MHz": 3.98, "highest_NQR_line_MHz": 1.16}, "O30": {"Vzz_1e21_V_per_m2": 7.68, "asymmetry": 0.73, "isotope": "17O", "quadrupole_coupling_size_MHz": 4.75, "highest_NQR_line_MHz": 1.31}, "O31": {"Vzz_1e21_V_per_m2": 5.86, "asymmetry": 0.7, "isotope": "17O", "quadrupole_coupling_size_MHz": 3.63, "highest_NQR_line_MHz": 1.01}, "O32": {"Vzz_1e21_V_per_m2": 7.26, "asymmetry": 0.84, "isotope": "17O", "quadrupole_coupling_size_MHz": 4.49, "highest_NQR_line_MHz": 1.22}, "O33": {"Vzz_1e21_V_per_m2": 5.71, "asymmetry": 0.88, "isotope": "17O", "quadrupole_coupling_size_MHz": 3.54, "highest_NQR_line_MHz": 0.953}, "O34": {"Vzz_1e21_V_per_m2": -6.53, "asymmetry": 0.38, "isotope": "17O", "quadrupole_coupling_size_MHz": 4.04, "highest_NQR_line_MHz": 1.18}, "O35": {"Vzz_1e21_V_per_m2": -6.0, "asymmetry": 0.42, "isotope": "17O", "quadrupole_coupling_size_MHz": 3.71, "highest_NQR_line_MHz": 1.08}, "O36": {"Vzz_1e21_V_per_m2": -6.68, "asymmetry": 0.04, "isotope": "17O", "quadrupole_coupling_size_MHz": 4.13, "highest_NQR_line_MHz": 1.24}, "O37": {"Vzz_1e21_V_per_m2": 5.79, "asymmetry": 0.87, "isotope": "17O", "quadrupole_coupling_size_MHz": 3.58, "highest_NQR_line_MHz": 0.968}, "O38": {"Vzz_1e21_V_per_m2": 7.14, "asymmetry": 0.27, "isotope": "17O", "quadrupole_coupling_size_MHz": 4.42, "highest_NQR_line_MHz": 1.31}, "O39": {"Vzz_1e21_V_per_m2": 6.17, "asymmetry": 0.78, "isotope": "17O", "quadrupole_coupling_size_MHz": 3.82, "highest_NQR_line_MHz": 1.05}}}, "ground_state": {"method": "r²SCAN+U", "program": "dft", "energy_above_hull_meV_per_atom": 23, "magnetic_order": "none"}, "notes_on_the_results": {"notes": ["By Löwdin's projections, Bi13's p orbital along the axis of Vzz holds 0.69 electrons, and the two across it 0.53 each on average; Bi22's p orbital along the axis of Vzz holds 0.69 electrons, and the two across it 0.53 each on average; Bi5's p orbital along the axis of Vzz holds 0.69 electrons, and the two across it 0.53 each on average. These counts move charge from anions to cations, so they compare only between sites with like neighbours, and to about 0.03 electron. In our tests an imbalance of under 0.2 electron followed the gradient poorly.", "At Ti, O1, O2, O3, O4, O5, O6, O7, O8, O9, O10, O11, O12, O13, O14, O15, O16, O17, O18, O19, O20, O21, O22, O23, O24, O25, O26, O27, O28, O29, O30, O31, O32, O33, O34, O35, O36, O37, O38 and O39, a coarser mesh of k-points may change the gradient by up to a quarter, or by 0.04 × 10²¹ V/m² where it is small.", "Where the asymmetry is near 1, Vzz's sign and axis say little.", "The remaining notes are on the crystal's structure and ground state.", "The ground state's Fermi level lies about 0.2 eV above a gap of about 2.8 eV, with 1 electron between them for every 65 atoms. A functional without exact exchange, or a high symmetry, can spread out a carrier that the real crystal traps.", "The crystal comes out as a metal with its U, which suits insulators: a U favours moments, and an order of charges or orbitals that would open a gap can be missed."]}, "run_times": {"this_property": ["r²SCAN+U single point with electric field gradients, 2 runs (65 atoms, 800 eV cutoff): 14 min (100 k-points) and 17 min (60 k-points) on 32 vCPUs (Intel Xeon).", "r²SCAN+U single point (65 atoms, 90 k-points): 20 min on 32 vCPUs (Intel Xeon).", "Together these used 27 vCPU-hours."]}}